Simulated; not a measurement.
{"material": "amorphous Si₇₄Ba₁₅B₁₁ oxide", "nominal_atomic_percent": {"B": 3.94, "Ba": 5.37, "O": 64.22, "Si": 26.48}, "how_its_cells_were_made": "The learned potential PET-MAD-S 1.6 cooled 6 melts of about 100 atoms (starting temperature 4300 to 4500 K) at 120 K/ps, with its pressure corrected to DFT's, to 45% of their starting temperature, and then to 300 K in a few ps. VASP, in r²SCAN+rVV10 without spin, then relaxed each glass's atoms and volume at 0 K. Springs kept the hot anions from pairing. So fast a quench leaves more disorder than a real glass has, and the composition may really crystallise or unmix.", "cell": "Number 6 of 6. One cell's values scatter about the glass's.", "atoms_in_the_cell": {"B": 4, "Ba": 5, "O": 65, "Si": 27}, "structure": {"method": "A learned potential's quench, last relaxed in r²SCAN+rVV10 by our DFT code.", "cubic_cell_side_angstrom": 11.263, "positions_angstrom": {"B": [[4.97, 3.0, 0.42], [9.71, 10.29, 4.43], [4.9, 6.0, 6.29], [11.23, 6.3, 8.93]], "Ba": [[6.68, 1.53, 8.16], [8.09, 2.41, 1.04], [1.16, 10.14, 6.24], [5.76, 5.42, 9.87], [9.7, 6.03, 0.65]], "O": [[9.04, 0.11, 9.8], [6.68, 3.35, 3.5], [5.3, 10.98, 6.01], [2.55, 3.68, 5.5], [8.29, 8.73, 7.8], [8.14, 4.09, 10.21], [3.43, 6.99, 9.62], [5.86, 8.25, 11.17], [8.76, 10.53, 3.33], [5.11, 8.72, 8.69], [4.92, 7.28, 2.19], [0.49, 3.13, 8.8], [4.06, 1.86, 6.65], [6.78, 10.32, 9.84], [8.99, 8.71, 10.2], [10.41, 7.2, 8.14], [0.33, 11.22, 10.36], [8.36, 4.52, 5.2], [7.01, 8.67, 2.25], [2.27, 8.57, 8.38], [6.5, 8.7, 5.97], [0.59, 7.12, 10.06], [1.7, 3.35, 1.57], [2.87, 0.04, 5.03], [9.05, 9.63, 5.53], [10.38, 0.25, 4.85], [10.27, 5.33, 9.49], [4.33, 10.41, 10.56], [10.69, 0.81, 7.91], [1.87, 5.51, 3.79], [0.31, 9.99, 1.51], [2.32, 0.15, 0.68], [0.39, 7.33, 2.36], [2.25, 8.87, 11.11], [7.07, 2.32, 5.97], [10.28, 3.75, 1.58], [8.18, 10.51, 0.81], [1.03, 5.65, 8.2], [2.34, 5.94, 1.29], [9.52, 8.49, 1.87], [11.21, 1.36, 1.21], [8.41, 7.0, 5.82], [1.39, 1.84, 6.96], [5.24, 2.38, 1.65], [9.46, 3.01, 8.14], [8.92, 2.28, 3.95], [2.66, 7.93, 3.2], [1.87, 4.51, 10.46], [4.05, 4.07, 0.45], [6.17, 5.56, 6.12], [3.95, 9.69, 1.76], [10.85, 9.35, 3.99], [10.55, 2.66, 5.98], [4.8, 9.17, 4.13], [7.08, 6.23, 0.91], [5.69, 2.74, 10.6], [3.99, 5.9, 5.28], [0.25, 2.36, 3.56], [8.1, 5.24, 7.84], [4.83, 1.57, 4.11], [4.52, 6.48, 7.51], [2.93, 3.75, 8.1], [3.87, 8.71, 6.53], [10.68, 9.69, 8.52], [4.08, 4.04, 3.4]], "Si": [[3.19, 10.08, 0.4], [7.79, 5.58, 6.27], [3.81, 7.9, 8.05], [2.7, 2.74, 6.82], [5.08, 9.39, 5.7], [2.04, 7.82, 9.86], [7.73, 3.07, 4.76], [11.01, 2.38, 7.53], [8.24, 10.14, 10.5], [9.62, 8.47, 8.65], [2.48, 4.43, 0.66], [0.71, 0.06, 0.67], [11.0, 8.83, 2.48], [5.16, 2.85, 3.21], [1.84, 6.65, 2.65], [5.47, 9.38, 10.08], [6.28, 7.52, 1.33], [8.33, 9.57, 2.14], [1.59, 4.3, 8.89], [4.12, 8.53, 2.86], [9.06, 4.37, 8.92], [3.13, 4.77, 4.5], [10.37, 1.86, 4.6], [8.08, 8.55, 6.19], [10.54, 11.16, 9.17], [0.22, 2.79, 2.0], [4.2, 0.79, 5.38]]}}, "density": {"method": "The volume that VASP's r²SCAN+rVV10 gave after the learned potential's quench.", "known_error": "It was 4% from the measured density (root mean square) in 45 oxide glasses and dense films.", "g_per_cm3": 2.94}, "thermal_conductivity": {"method": "Calculated by the harmonic theory of Allen and Feldman, in r²SCAN+rVV10 without spin, by our plane-wave PAW DFT code. That relaxed the cell's atoms again at its volume, to 0.003 eV/Å, and found its force constants by perturbation theory, at 500 eV and Γ. They were interpolated to 4×4×4 wavevectors, with the long-ranged forces of the Born charges. A mode's diffusivity sums its couplings to the others by the heat flux, and we gave that sum's delta function a Gaussian's standard deviation of 1.5 meV, which is four spacings of the lower half of the modes. The modes have Bose–Einstein statistics, and the structure is frozen at every temperature. Anharmonicity, the long free paths of sound waves, any electrons' heat and a film's interfaces are left out.", "known_error": "It usually reads low, and it failed its check on films. For about 55 bulk oxide glasses at room temperature, it gave a median 0.8 of the measured value, and 0.65 to 1.1 for eight in ten. About a quarter of those were measured as diffusivities, which we multiplied by our own heat capacities. For 19 oxide and nitride films the median was 0.8 too, but that range was 0.5 to 1.6, and it predicted the changes between one laboratory's films no better than assuming none. In–Zn and In–Ga–Zn oxides read 0.45 to 0.75, and no oxide of Hf or Zr could be checked. Other temperatures are nearly unchecked, and the cold values can be much lower still, as Si₃N₄'s was at 100 K.", "at_300_k_w_per_m_k": 0.845, "along_x_y_and_z_at_300_k_w_per_m_k": [0.867, 0.756, 0.914], "by_temperature_w_per_m_k": {"100 K": 0.421, "150 K": 0.582, "200 K": 0.697, "250 K": 0.782, "300 K": 0.845, "400 K": 0.934, "500 K": 0.991, "600 K": 1.03}}, "dielectric_response": {"method": "Perturbation theory in r²SCAN+rVV10 by our DFT code, on a shifted 2×2×2 mesh, with the ions' part from the harmonic modes at Γ. One soft mode can dominate that part in a cell.", "known_error": "These weren't themselves checked against measurements. In 356 oxide cells both constants were a median 2% above those of a method in VASP, whose static constant erred by about 25% against measured oxides. That one was 1.6 to 1.8 times too high for five of nine films with much La or Zr, and only 0.4 to 0.6 of the four highest measured constants, those of Nb₂O₅, SrTa₂O₆, LaLuO₃ and a bismuth borate.", "electronic_dielectric_constant": 2.41, "static_dielectric_constant": 7.1, "mean_born_charges_e": {"B": 2.4, "Ba": 2.6, "O": -1.69, "Si": 3.23}}, "run_times": ["r²SCAN+rVV10 relaxation, perturbation theory with a field and Allen–Feldman sums in our DFT code (101 atoms): 508 s on 16 vCPUs (AMD EPYC)."]}